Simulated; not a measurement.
{"formula": "ZrTe2", "space_group": "P-3m1", "property": "core-level shift in X-ray photoemission", "of": {"line": "Zr 3d", "reference": "zirconium, in space group 194"}, "method": {"name": "r²SCAN without spin–orbit coupling, with a core electron lifted to the Fermi level on one atom in a supercell of 54 atoms, and the valence electrons relaxed (ΔSCF). Our own script subtracts the reference crystal's result", "program": "VASP 6.6.1", "known_error": "In our tests on 43 lines of metals it missed the measured shifts by 0.3 eV on average, and Pd's and Pt's in intermetallics were about 0.6 too high."}, "notes": ["A positive shift is a higher binding energy than the reference's. The initial-state part is from the level's depth in the ground state, and the screening part is positive where the hole is screened less well than in the reference. Satellites, vibrations and surfaces are left out.", "The level's depth is from the crystal's own cell, and the screening part from two runs of the supercell with the same settings, with the hole and without. There the hole's atom is a species of its own, and the others may have softer PAW files.", "The reference was calculated at its measured structure."], "structure": {"cell": {"a": 3.991, "c": 6.723}, "sites": [["Zr", "1a", 0, 0, 0], ["Te", "2d", "1/3", "2/3", 0.2631]], "relaxed_in": "r²SCAN+rVV10", "starting_structure": "a calculated one from the Materials Project"}, "values": {"binding_energy_from_the_fermi_level_eV": 180.12, "binding_energy_shift_eV": 1.32, "initial_state_part_eV": 1.29, "screening_part_eV": 0.03, "counted_from": "the Fermi level", "reference_counted_from": "the Fermi level"}, "ground_state": {"method": "r²SCAN+rVV10", "program": "our DFT code", "energy_above_hull_meV_per_atom": 0, "magnetic_order": "none"}, "notes_on_the_results": {"notes": ["The remaining notes are on the crystal's structure and ground state.", "Spin–orbit coupling takes the ground state's density of states at the Fermi level from 0.20 to 0.26 per eV per atom."]}, "run_times": {"this_property": ["VASP, r²SCAN ground state with its core levels, 2 runs: 45 s (2 atoms, 5,733 k-points) and 48 s (3 atoms, 2,890 k-points) on 16 vCPUs (AMD EPYC).", "VASP, r²SCAN ΔSCF core-level binding energy from a ground state and a core-hole run, 2 runs: 9.2 min (36 atoms, 48 k-points) and 15 min (54 atoms, 18 k-points) on 16 vCPUs (AMD EPYC).", "Together these used 7.0 vCPU-hours.", "Its runs, timed or not, include those on its reference."]}}